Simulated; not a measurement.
{"film": "amorphous In–Zn oxide (In:Zn = 1:5)", "defect": "one added H", "series": "Added H atoms in amorphous In–Zn oxide (In:Zn = 1:5), from site to site", "method": "Plane-wave PAW DFT in our DFT code, at the one k-point (¼, ¼, ¼) and at the film's own fixed lattice. r²SCAN found the structures, with the middle of a smooth cutoff at 330 eV in the searches and then at 540 eV. HSE06, DD-PBE0 and HISS are single points at those structures, at 510 eV. DD-PBE0 has 1/ε∞ = 0.253 of exact exchange, by the film's calculated ε∞, and HISS is a double range-separated hybrid. An even number of electrons was relaxed without spin, and then tested for a lower magnetic state in r²SCAN, but in the hybrids only at saddles with a narrow gap. \"HSE06, relaxed\" is no single point, but has each structure converged again in HSE06. At each charge DFT relaxed starting structures about the site, and for a full shell that stayed there a learned potential proposed more. The lowest form at the site was taken, which needn't be the lowest in the cell. Where hops were searched, it then settled, step by step, into any lower minimum that it reaches with its electrons kept, either over less than 0.2 eV or, if that minimum is no hop away, by a way no higher than its lowest hop. Values are for the settled form unless they say otherwise. H was searched throughout one sphere, of radius 3.5 Å about an O, so its forms lie at different places. At +1 it's a hydroxyl. At −1 it was searched as H⁻ on metal, and separately as a hydroxyl beside two electrons that metals trap within 4.2 Å of the H, and a level takes the lower of those in each method unless it says otherwise. That second search mostly began by drawing two metals together as the O between them made way. It had no learned potential, hops or settling, so how fast its form arises is unknown, and charge 0 wasn't started from it. A formation energy has the Fermi level at the conduction edge, counts O from ½O₂ and H from ½H₂ at rest, and has Kumagai and Oba's correction for a charge's images. A level (q/q′) is the Fermi level at which those charges tie. Levels are counted from the same method's conduction edge in the perfect cell, with its atoms at rest, so a negative one is in the gap and a positive one in the band. That edge is at Γ, from a 2×2×2 mesh. Electrons that spread over more than a quarter of the atoms are the band's, and give no value. Atoms' shares and charges, lengths and harmonic wavenumbers are r²SCAN's. A free energy adds the ideal gas and three modes for each atom that comes or goes, and no other change in the film's vibrations or edges. To see whether the glass itself had relaxed, each full shell's form was undone, with any missing O put back in the best of up to 25 holes. A form one hop away wasn't, and may include such a gain. It's the end of one of the lowest few hops, and others may end lower. In, Ga and Zn count as bonded to O within 2.65, 2.35 and 2.5 Å, and to H within 2.45, 2.2 and 2.25. A bond to O is broken or made if it passes that by 0.15 Å on both sides. Coordinates are in Å from the O, the vacant site, the H or the middle of two H.", "film's_making": "The film is modelled by 6 cubic, periodic and stoichiometric cells of 150 atoms, with no surface and no hydrogen of their own. A learned potential cooled each from a melt, at 30 K/ps from 1,900 to 700 K, at no pressure. Most compositions were cooled more slowly, but those like this one then tend to crystallise. 2 more of this film's cells were dropped for beginning to crystallise. r²SCAN relaxed the cells to zero pressure, though a cube keeps a shear stress of about 1 GPa, and aged them: it put a vacancy (neutral, and +2) or a proton at each O, or a hydride beside each metal atom, relaxed, undid that and relaxed again, and kept any form that was over 0.04 eV lower with no O–O or metal–metal bond. A wider search can still find lower ones. A sputtered or ALD film isn't made so, and its structure may differ.", "known_errors": "At 34 sites r²SCAN's search was repeated with twice the effort and another seed. Of their 60 forms, 49 kept their energy within 0.05 eV. Seven came out lower, by up to 0.4 eV (about 30% of r²SCAN's gap), and four higher, by up to 0.75. Forms in five compositions were relaxed again in cells eight times as large, in r²SCAN at the lower cutoff and with no new search. Some bare vacancies then gave their electrons to the band, and fell by 0.4 to 1.5 eV (30% of r²SCAN's gap or more), so the small cell can hold forms that a film wouldn't. They were all three neutral ones whose filled level lay within 0.3 eV of the conduction edge, three of 13 from there to 0.7, and seven of nine at +1 within 0.6, but none of 13 deeper forms. With electrons kept at the defect, 39 levels moved by 0.05 eV (root mean square; 4% of that gap), and 81 formation energies by 0.06, but 20 others, in which more than five atoms move over 0.5 Å, by 0.18 (15%). At the same structures, 16 r²SCAN levels differed in VASP by 0.04 eV, and 40 formation energies by 0.07 (root mean squares; 3 and 5% of the gap). From each method's conduction edge, 29 levels lay on average 0.57 eV higher in r²SCAN than in the RPA with G₀W₀'s edge, and 0.40 higher in HSE06 (19 and 14% of G₀W₀'s gap). DD-PBE0's and HISS's differed from the RPA's by 2 and 5% of it (root mean squares), though their gaps are 17% wider. Those tests were made before the hydroxyl was searched at −1. With about twice the starts its energy stayed within 0.05 eV at 17 of 24 sites, fell at six, by up to 0.3 eV (about 25% of r²SCAN's gap), and rose at one, by 0.4. A site then also starts from the whole cell's other minima, which lowered about one in eight, by a median of 0.3 eV and up to 1.2. Others may be missed by as much. In cells eight times as large, 20 forms with two electrons trapped beside one H were relaxed again too. Five of the nine whose filled level lay over r²SCAN's conduction edge or within 0.3 eV of it gave them to the band, but none of 11 deeper ones. With their electrons kept, their levels moved by 0.05 eV (root mean square; 3% of r²SCAN's gap). With the hydroxyl, 13 r²SCAN levels differed in VASP by 0.02 eV (2% of the gap), and 11 lay on average 0.57 eV over the RPA's, HSE06's 0.36 over, DD-PBE0's 0.04 under and HISS's 0.06 over (19, 12, 1 and 2% of G₀W₀'s gap). The correction for images puts its whole charge at the H, which by a model of two point charges lowers its level by about 0.02 eV.", "lab_check": "We found no measured thermodynamic level or formation energy of this defect in an amorphous film, so those and their trends with composition are unchecked. r²SCAN and HSE06 make H a shallow donor in crystalline ZnO, In₂O₃ and β-Ga₂O₃, as H or muonium is observed to be, while DD-PBE0 and HISS put its (+1/−1) level 0.3 eV under β-Ga₂O₃'s conduction edge. In dense amorphous InGaZnO₄ each method makes the lowest H⁺ stabler than the lowest H⁻ up to the conduction edge, in all eight cells, and in HSE06 no neutral atom was stable at any of 58 sites, as measured carriers and muons imply. A hydroxyl beside two trapped electrons, which was searched after that check, is stabler than the cell's lowest H⁺ at the edge in one of them in DD-PBE0 and HISS, and in none in r²SCAN or HSE06. With no bar set, H⁻'s filled level there (at the 50 or so sites where it stood out from the valence band) was on average 27% shallower in HSE06 than a measured state that grows with H but may be OH's, and 3 to 6% deeper in HISS and DD-PBE0. Five of hydrogen's harmonic wavenumbers in crystalline ZnO and In₂O₃ were 5.3% from measured ones in r²SCAN (root mean square, with the stretches' anharmonicity taken out), which just misses our bar of 5%. HSE06's gap of amorphous InGaZnO₄ is 21% under measured ones, and DD-PBE0's and HISS's are 8 to 9% over.", "cell": {"atoms": "In12 Zn60 O78", "side_Å": 12.18, "film's_density_g/cm³": 5.92}, "site": "cell 5, site 81, an O that was chosen at random, apart from its cell's others", "cell's_gap_eV": {"r²SCAN": 1.04, "HSE06": 2.18, "DD-PBE0": 2.9, "HISS": 3.08, "HSE06, relaxed": 2.22}, "calculated_static_permittivity_in_the_correction": 12.1, "charges": [{"charge": "+1", "starting_structures": "50, of which 13 went to another place or bonding", "hydrogen_is": "a hydroxyl", "hydrogen": [{"nearest_O_Å": 1.011, "next_O_Å": 1.6, "between_those_O_Å": 2.59, "nearest_O's_metals": "Zn at 1.95 Å (4 O), Zn at 1.97 Å (4 O), Zn at 2.08 Å (5 O)", "Bader_charge_e": 0.62}], "from_the_chosen_site_Å": 2.44, "film's_change": {"furthest_move": "Zn by 1.81 Å", "move_over_0.5_Å": "6 Zn and 1 O", "bonds_broken": "7 Zn–O", "bonds_made": "5 Zn–O"}, "atoms_within_3.5_Å_xyz": "H 0.00 0.00 0.00; O -0.84 0.56 0.02; O 1.06 -1.17 -0.28; Zn -2.05 -1.00 0.07; Zn -0.30 1.81 -1.38; Zn 0.48 -2.03 1.43; Zn -0.93 1.49 1.88; O 1.03 0.81 2.21; Zn 1.35 -1.11 -2.11; O -1.45 -1.83 1.71; Zn 2.89 -0.56 0.16; O 1.46 2.44 -0.84; Zn 2.01 2.01 1.04; O -2.07 -2.38 -1.37; O -0.61 1.24 -3.21", "H's_wavenumbers_cm⁻¹": [2817, 1283, 1015], "formation_energy_eV": {"r²SCAN": -0.74, "HSE06": -0.62, "DD-PBE0": -0.31, "HISS": -0.43, "HSE06, relaxed": -0.6}, "of_which_the_images'_correction_in_r²SCAN_eV": 0.15}, {"charge": "0", "searched_without": "any start from the hydroxyl beside trapped electrons, which with one electron may be a form too, and the lowest", "starting_structures": "2, of which 1 trapped their charge elsewhere in the film and 1 gave electrons to the conduction band", "no_form": "r²SCAN found none here, and the hybrids weren't tried."}, {"charge": "−1", "searched_as": "H⁻ on metal", "starting_structures": "45, of which 6 went to another place or bonding and 13 gave electrons to the conduction band", "hydrogen_is": "H on metal", "hydrogen": [{"nearest_O_Å": 2.525, "its_metals": "Zn at 1.67 Å (3 O), Zn at 1.73 Å (2 O), Zn at 1.93 Å (3 O)", "Bader_charge_e": -0.44}], "from_the_chosen_site_Å": 2.74, "film's_change": {"furthest_move": "O by 2.04 Å", "move_over_0.5_Å": "3 O and 3 Zn", "bonds_broken": "7 Zn–O", "bonds_made": "2 In–O and 4 Zn–O"}, "atoms_within_3.5_Å_xyz": "H 0.00 0.00 0.00; Zn 1.63 0.33 0.23; Zn -0.38 0.32 -1.66; Zn -0.84 -0.28 1.72; O -1.98 -0.63 -1.44; O -0.59 1.69 1.98; O 1.85 -0.86 1.77; O 2.74 -0.06 -1.27; Zn 0.56 2.87 0.94; O -0.21 -2.79 1.49; O 2.31 2.12 0.51; Zn -3.18 0.14 -0.08; O 0.66 1.18 -2.93; O -2.78 -0.71 1.67; Zn 1.65 -2.75 0.99; O 0.03 3.33 -0.93; O -2.83 2.01 -0.05", "H's_wavenumbers_cm⁻¹": [1461, 1104, 525], "formation_energy_eV": {"r²SCAN": 0.88, "HSE06": 0.76, "DD-PBE0": 0.43, "HISS": 0.22, "HSE06, relaxed": 0.73}, "of_which_the_images'_correction_in_r²SCAN_eV": 0.04}, {"charge": "−1", "searched_as": "a hydroxyl beside two trapped electrons", "starting_structures": "92, of which 66 gave electrons to the conduction band, 17 went to another place or bonding and 1 trapped their charge elsewhere in the film", "hydrogen_is": "a hydroxyl", "hydrogen": [{"nearest_O_Å": 0.994, "next_O_Å": 3.08, "between_those_O_Å": 3.43, "nearest_O's_metals": "Zn at 1.91 Å (4 O), Zn at 1.94 Å (4 O), Zn at 2.13 Å (5 O)", "Bader_charge_e": 0.5}], "trapped_electrons": {"of_the_highest_filled_level": "Zn with 2 O has 20% (and gains 0.73 e), Zn with 3 O has 13% (and gains 0.31 e)", "closest_of_those_metals": "Zn–Zn at 2.43 Å, against 2.78 in the perfect film"}, "from_the_chosen_site_Å": 3.46, "film's_change": {"furthest_move": "Zn by 1.78 Å", "move_over_0.5_Å": "5 Zn and 5 O", "bonds_broken": "8 Zn–O", "bonds_made": "6 Zn–O"}, "atoms_within_3.5_Å_xyz": "H 0.00 0.00 0.00; O -0.74 -0.33 0.58; Zn 0.80 0.66 -1.76; Zn 2.09 0.95 0.28; Zn -0.73 0.39 2.34; Zn -1.45 -2.06 0.07; Zn -2.68 0.52 0.38; O 2.42 -0.18 1.89; O -0.62 -2.57 -1.60; O -2.92 -1.01 -0.93; O -2.19 2.39 0.47; O 0.49 -2.58 2.03; O 0.19 2.16 2.57; Zn 2.22 -2.12 1.41; In -1.78 -0.97 -2.74; O -0.05 -0.08 -3.48", "H's_wavenumbers_cm⁻¹": [3010, 949, 701], "trapped_electrons'_Kohn–Sham_level_eV": {"r²SCAN": -0.16, "HSE06": -0.74, "DD-PBE0": -1.42, "HISS": -1.24, "HSE06, relaxed": -0.78}, "formation_energy_eV": {"r²SCAN": 1.31, "HSE06": 1.05, "DD-PBE0": 0.73, "HISS": 0.58, "HSE06, relaxed": 1.02}, "of_which_the_images'_correction_in_r²SCAN_eV": 0.08, "relaxed_at_+1,_in_r²SCAN_at_the_lower_cutoff": {"over_the_form_given_at_+1_eV": 0.24, "film's_furthest_atom_from_its_first_place_Å": 2.37}}], "level_(+1/−1)_from_the_conduction_edge_eV": {"r²SCAN": 0.81, "HSE06": 0.69, "DD-PBE0": 0.37, "HISS": 0.33, "HSE06, relaxed": 0.66}, "that_level_with_each_form_at_−1_eV": {"searched as H⁻ on metal": {"r²SCAN": 0.81, "HSE06": 0.69, "DD-PBE0": 0.37, "HISS": 0.33, "HSE06, relaxed": 0.66}, "searched as a hydroxyl beside two trapped electrons": {"r²SCAN": 1.03, "HSE06": 0.83, "DD-PBE0": 0.52, "HISS": 0.51, "HSE06, relaxed": 0.81}}, "stable_charge_at_the_conduction_edge,_before_any_hop": {"r²SCAN": "+1", "HSE06": "+1", "DD-PBE0": "+1", "HISS": "+1", "HSE06, relaxed": "+1"}, "those_methods_agree_on_it": true, "notes": ["At charge +1, the film doesn't go back once the defect is undone, but in r²SCAN stays 0.22 eV over where it began.", "In the second form at −1, in r²SCAN, the highest filled level lies over the conduction edge or within 0.3 eV of it, so in a larger cell the band may take its electrons."], "note_on_the_runs": "A run of rough relaxations has up to four, with the time of all and the steps of the longest.", "run_times": ["rough r²SCAN relaxations of a search, in our DFT code, 28 runs (150 to 151 atoms): 34 to 345 s each on 8 vCPUs (AMD EPYC).", "relaxations with a learned potential, and not DFT, 2 runs (151 atoms): 5 to 6 s each on one shared H100.", "rough r²SCAN relaxations of a search, in our DFT code, 31 runs (150 to 151 atoms): 65 to 2,069 s each on 4 vCPUs (AMD EPYC, Intel Xeon).", "r²SCAN relaxation and single point, in our DFT code, 7 runs (150 to 151 atoms): 122 to 517 s each on 8 vCPUs (AMD EPYC, Intel Xeon).", "single points in HSE06, DD-PBE0, HISS, with the search for lower states, in our DFT code, 2 runs (151 atoms): 38 to 39 s each on one H100.", "HSE06 relaxation and single point, in our DFT code, 2 runs (151 atoms): 26 to 38 s each on one H100.", "r²SCAN force constants by finite differences, in our DFT code, 3 runs (151 atoms): 198 to 1,044 s each on 8 vCPUs (AMD EPYC, Intel Xeon).", "single points in HSE06, DD-PBE0, HISS, with the search for lower states, in our DFT code (151 atoms): 1,478 s on 16 vCPUs (Intel Xeon).", "HSE06 relaxation and single point, in our DFT code (151 atoms): 346 s on 16 vCPUs (AMD EPYC).", "the molecule H₂ in each method, in our DFT code (2 atoms): 64 s on one H200.", "single points in HSE06, DD-PBE0, HISS, with the search for lower states, in our DFT code (150 atoms): 31 s on one H200.", "HSE06 relaxation and single point, in our DFT code (150 atoms): 16 s on one H200.", "single points in r²SCAN, HSE06, DD-PBE0, HISS, with the search for lower states, in our DFT code (150 atoms): 86 s on one H200.", "single points in HSE06, with the search for lower states, in our DFT code (150 atoms): 28 s on one H200."]}